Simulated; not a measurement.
{"formula": "Cs2RbInBi2", "space_group": "Ibam", "property": "orbital make-up of the electronic states", "method": {"name": "r²SCAN+rVV10, with Löwdin's projections of the states", "program": "our DFT code", "known_error": "In our tests on 61 crystals, our DFT code and VASP agreed within 0.05 eV on a centre and 1 point on a share nine times in ten, but another choice of orbitals often changes a share by 10 to 60% of itself, and typically moves a centre by 0.1 eV, or by 0.3 for an early metal's d and 0.7 for a metal's p."}, "notes": ["Our DFT code projects the states on free atoms' orbitals, made orthogonal by Löwdin's method, and our own script averages over energy, so counts and shares are approximate.", "A shell's centre is the mean energy of the middle 80% of its filled states, over all its element's atoms, and its marks are the means around their 10% and 90% points. Its count includes its share of the bonds, so a formally empty shell has one too.", "Energies are from the valence-band top, and states are counted down to −17 eV. A shell may have gaps between its marks, so its centre is a mean and needn't be a level. Weight in a distant band can pull a mark far out, and the centre too.", "The shares of the highest filled and the lowest empty state are means over any states that are degenerate with them. Those within 0.3 eV can differ, since a flatter band nearby can outweigh that state.", "The empty d shell of Cs isn't projected on, so the other atoms' shares take in part of that weight.", "These states are calculated without spin–orbit coupling, which would split Bi 6p, Cs 5p, In 5p and Rb 4p, and could mix or swap the make-up of the band edges.", "The remaining notes are on the crystal's structure and ground state.", "The ground state's two gaps alone don't show whether spin–orbit coupling has inverted the bands.", "Without spin–orbit coupling, the gap in r²SCAN+rVV10 of a compound of Pb, Bi or Po can be far wider than the real one, as it is in PbTe and Bi₂Te₃.", "With spin–orbit coupling a gap in r²SCAN+rVV10 is usually too narrow, unless the bands are inverted, so it needn't be nearer the real one than the gap without."], "caution": "Some of these results are doubtful; see the notes after them.", "structure": {"cell": {"a": 8.485, "b": 16.808, "c": 7.76}, "sites": [["Cs", "8j", 0.2374, 0.3309, 0], ["Rb", "4a", 0, 0, 0.25], ["In", "4b", 0.5, 0, 0.25], ["Bi", "8j", 0.1895, 0.5978, 0]], "relaxed_in": "r²SCAN+rVV10", "starting_structure": "a calculated one from the Alexandria database"}, "values": {"filled_shells": {"Cs 5p": {"electrons_per_atom": 6.0, "centre_eV": -9.71, "lower_mark_eV": -10.1, "upper_mark_eV": -9.4}, "Rb 4p": {"electrons_per_atom": 6.0, "centre_eV": -12.29, "lower_mark_eV": -12.5, "upper_mark_eV": -12.1}, "In 5s": {"electrons_per_atom": 1.2, "centre_eV": -4.86, "lower_mark_eV": -8.7, "upper_mark_eV": -4.5}, "In 5p": {"electrons_per_atom": 1.9, "centre_eV": null, "lower_mark_eV": null, "upper_mark_eV": -0.9}, "Bi 6s": {"electrons_per_atom": 1.7, "centre_eV": -9.84, "lower_mark_eV": -10.6, "upper_mark_eV": -7.7}, "Bi 6p": {"electrons_per_atom": 4.1, "centre_eV": -1.0, "lower_mark_eV": -3.5, "upper_mark_eV": -0.2}}, "shares_within_0.3_eV_of_the_valence_band_top_percent": {"Bi 6p": 90, "In 5p": 1, "the rest": 8}, "shares_within_0.3_eV_of_the_conduction_band_bottom_percent": {"Bi 6p": 22, "Bi 6s": 16, "In 5s": 4, "the rest": 57}, "shares_of_the_highest_filled_state_percent": {"Bi 6p": 95, "the rest": 5}, "shares_of_the_lowest_empty_state_percent": {"Bi 6s": 19, "Bi 6p": 11, "In 5s": 3, "the rest": 67}}, "ground_state": {"method": "r²SCAN+rVV10", "program": "our DFT code", "energy_above_hull_meV_per_atom": 0, "magnetic_order": "none"}, "notes_on_the_results": {"notes": ["Part of In 5p lies far down, among the s bands, which pull its lower mark down to −10.1 eV, and can pull its centre too, which comes out at −3.07 eV, so neither is given as a value.", "The highest energy at which Cs 5p holds most of the states is −9.26 eV, and the next band begins 4.45 eV above that. The highest energy at which Rb 4p holds most of the states is −12.01 eV, and the next band begins 1.20 eV above that.", "The rest of the states lies in shells that aren't named, such as most elements' outer s, or in no orbital, as between the atoms. At the conduction-band bottom it is so large that the named shells are a poor description. Most metals' empty p shells aren't projected on, so their neighbours' counts and shares take in part of that weight."]}, "run_times": {"this_property": ["Our DFT code, r²SCAN+rVV10 single point with density of states (12 atoms, 4×4×4 k-mesh, 8×8×8 k-mesh for the density of states): 66 s on 16 vCPUs (Intel Xeon)."]}}